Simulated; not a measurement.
{"step": "CH2NH* → CH2* + NH*", "face": "CoSi₂(110)", "about": "Part of a network of reactions for the thermal atomic layer deposition of CoSi2 on itself. The slab was cut from the crystal at rev-vdW-DF2's lattice (a = 5.349 Å), and is 7.6 Å thick, with its lowest 60% of atoms held and Co and Si outermost. In rev-vdW-DF2 its surface energy is 16% above that of the lowest face that was tried, (111), at chemical potentials midway between those of the film's equilibria with its two neighbouring solids. In rev-vdW-DF2's tests of this slab with Cl, CO and an adatom, a finer k-mesh than the energies' moved an energy of adsorption by up to 0.03 eV (1.8%), a wider cell (where the site was the same) by 0.02 eV (1.3%), and more held layers by 0.03 eV (1.8%), where the percentages are of those energies' mean size.", "method": "Plane-wave PAW DFT in our DFT code. rev-vdW-DF2 made the structures and vibrations, from starts that learned potentials proposed, and r²SCAN+rVV10, optB88-vdW and RPBE are single points on those structures. optB88-vdW is close kin to rev-vdW-DF2, so their agreement shows little, and RPBE has no dispersion, so it binds large fragments too weakly. A star marks what is adsorbed. Each fragment is alone in its cell on a clean face, where a film that grows is crowded and rough. Energies are electronic, with no zero-point energy unless they say so. The slab is Co30Si60, with its lowest 54 atoms held, in a cell of 1.21 nm² by 22.5 Å, with a dipole correction. Its k-mesh is 2×2 shifted for structures and 3×3 shifted for energies, which are extrapolated from a Gaussian smearing of 0.2 eV. Each energy had a search for lower electronic states. rev-vdW-DF2's also tested for a magnet, and the other methods have spin only where it found one. Wavenumbers are with the slab held still, so by the reduced mass the stretch of a bond to one of its atoms is too low, by up to about half where that atom is much the lighter. Reactants and products are each at their lowest found, and apart, from runs that aren't among those timed here. Free molecules and solids were relaxed in rev-vdW-DF2 too, in cells and meshes of their own, and each method has one cutoff for them and the slab. Atoms count as bonded within 1.22 times the sum of their covalent radii plus 0.1 Å, and hollows of different stacking aren't told apart.", "search": "The learned potential PET-MAD began 18 scans and 40 guesses with the bonds half made, and refined the lowest, which it also tried at 24 other places. Another learned potential climbed from 32 copies of the lowest tops. DFT tried 1 of the lowest paths, and a lower one may exist. Moves between sites and conformers are taken to be faster than the step. One calculator jumped between all these structures, which is the likely cause of any warning on its trajectory's energy.", "known_errors": ["Against 15 barriers of small molecules on Ru, Rh, Ir and NiAl, derived from measurements (three are those of functionals that match molecular beams, one of them RPBE), the mean absolute error was 0.41 eV (46% of the mean size) in rev-vdW-DF2, 0.50 (55%) in r²SCAN+rVV10, 0.35 (39%) in optB88-vdW and 0.16 (18%) in RPBE. On average rev-vdW-DF2 put the 7 from the gas 0.56 eV (77%) too low, the 5 splittings on the surface 0.29 eV (31%) too low and the 3 recombinations 0.28 eV (22%) too high. In rev-vdW-DF2, 29 differences between them of over 0.2 eV (0.87 on average) were 58% off, and 86% had the right sign. So rev-vdW-DF2 missed our pass mark (0.2 eV and 25%, with differences under 50% off and 85% right in sign). RPBE met it. Trends between faces are barely tested. No measured case had a halogen, a precursor or a large ligand, or was on Mo or a silicide.", "A random 162 steps were searched again on PET-MAD alone, about three times as hard and from another seed. In rev-vdW-DF2 its top was over 0.1 eV lower (about 14% of a typical barrier) in 24, and that much higher in 11. Only 10 of the lower ones were converged saddles that lead to the products, and those were at most 0.5 eV lower.", "As a test of the program alone, VASP made r²SCAN+rVV10 single points on the same structures for 1099 steps of smaller fragments without spin. Its barriers differed from our DFT code's by a mean 0.004 eV (0.6% of their mean size), and by at most 0.03."], "outcome": "The top is a saddle that was converged on DFT's forces, with a negative curvature along its mode. DFT relaxations from its two sides gave the structures before and after it. Those could stop at 0.05 eV/Å, so either may be a shelf and no true minimum.", "top_above_the_reactants_eV": {"rev-vdW-DF2": 0.87, "r²SCAN+rVV10": 0.78, "optB88-vdW": 0.98, "RPBE": 1.06, "range": "0.28 eV, 30% of their mean size (0.20 eV without RPBE)"}, "top_above_the_free_molecule_eV": {"rev-vdW-DF2": -1.07, "r²SCAN+rVV10": -1.38, "optB88-vdW": -1.03, "RPBE": -0.26, "range": "1.12 eV, 120% of their mean size (0.35 eV without RPBE)", "signs": "agree"}, "reaction_energy_eV": {"rev-vdW-DF2": -0.76, "r²SCAN+rVV10": -0.91, "optB88-vdW": -0.74, "RPBE": -0.63, "range": "0.28 eV, 37% of their mean size (0.17 eV without RPBE)", "signs": "agree"}, "rates": {"about": "By transition-state theory, at kT/h over the highest in free energy of the top and the two sides, with no tunnelling, diffusion or count of equivalent paths. Where two fragments meet, a constant is per site, and is to be multiplied by both coverages. The adsorbate's atoms vibrate harmonically on a rigid slab, with imaginary modes and those under 50 cm⁻¹ raised to that, which understates the entropy of what is loosely bound.", "°C": [200, 300, 400], "forward": {"rev-vdW-DF2_zero_point_change_to_the_top_eV": -0.08, "rev-vdW-DF2_prefactor_over_the_top_at_300_°C_per_s": "5.3e+12", "log10_rate_constant_per_s": {"rev-vdW-DF2": [4.3, 5.8, 6.9], "r²SCAN+rVV10": [5.3, 6.6, 7.6], "optB88-vdW": [3.2, 4.9, 6.1], "RPBE": [2.2, 4.1, 5.4], "range": [3.1, 2.5, 2.2], "range_without_RPBE": [2.1, 1.7, 1.5]}}, "backward": {"rev-vdW-DF2_zero_point_change_to_the_top_eV": -0.02, "rev-vdW-DF2_prefactor_over_the_top_at_300_°C_per_s": "7.6e+12", "log10_rate_constant_per_s": {"rev-vdW-DF2": [-4.3, -1.3, 0.8], "r²SCAN+rVV10": [-4.9, -1.8, 0.4], "optB88-vdW": [-5.3, -2.1, 0.2], "RPBE": [-5.0, -1.8, 0.4], "range": [1.0, 0.8, 0.6], "range_without_RPBE": [1.0, 0.8, 0.6]}}, "from_the_gas": {"about": "Of an ideal gas that is trapped at every collision, and then either leaves or takes this step, on 15 sites a nm².", "collisions_per_site_and_s_at_10_Pa": [15000.0, 14000.0, 13000.0], "log10_chance_per_collision": {"rev-vdW-DF2": [0.0, 0.0, 0.0], "r²SCAN+rVV10": [0.0, 0.0, 0.0], "optB88-vdW": [0.0, 0.0, 0.0], "RPBE": [-1.8, -2.2, -2.5], "range": [1.8, 2.2, 2.5], "range_without_RPBE": [0.0, 0.0, 0.0]}}}, "in_rev-vdW-DF2": {"apart": {"CH2NH*": "C to 1 Si; N to 1 Si", "CH2*": "C to 2 Si", "NH*": "N to 2 Si"}, "along_the_path": {"before": {"eV_against_the_top_on_the_structures_mesh": -0.54, "parting_C1–N4_Å": 1.52, "bonded": "C to 1 Co and 1 Si; N to 2 Si"}, "top": {"eV_against_the_top_on_the_structures_mesh": 0.0, "parting_C1–N4_Å": 2.09, "bonded": "C to 1 Co and 1 Si; N to 2 Si"}, "after": {"eV_against_the_top_on_the_structures_mesh": -1.34, "parting_C1–N4_Å": 3.23, "bonded": "C to 1 Co and 1 Si; N to 2 Si"}}, "at_the_top": {"bonds_to_the_slab_Å": {"C1–Co(s)": [1.91], "C1–Si(s)": [2.26], "N4–Si(s)": [1.8, 1.81]}, "own_bonds_Å": {"C1–H2": 1.1, "C1–H3": 1.1, "N4–H5": 1.02}, "bader_charge_e": -1.53, "bader_charges_e": {"C1": -0.36, "H2": 0.05, "H3": 0.05, "N4": -1.66, "H5": 0.39}, "work_function_eV": {"clean": 5.09, "with_it": 4.62}, "d_band_centre_of_the_bonded_atoms_when_clean_eV": -1.17, "largest_move_of_a_slab_atom_Å": 0.17, "wavenumbers_cm-1": "337i 135 199 440 500 564 581 647 832 948 1015 1332 2938 3017 3408", "structure_Å": "C1 0.00 0.00 1.39; H2 0.28 0.35 2.39; H3 -0.73 -0.82 1.44; N4 -1.66 1.25 1.17; H5 -1.82 1.65 2.10; Co(s) 1.38 0.23 0.09; Si(s) -0.40 1.72 -0.02; Si(s) -2.94 0.72 0.00"}}, "notes": ["No barrier was sought between the gas and its adsorbed state."], "run_times": ["a search for a fragment's poses with the learned potential PET-MAD (95 atoms): 292 s on 16 vCPUs (AMD EPYC).", "a search for a step's saddles with the learned potential PET-MAD (95 atoms): 892 s on 16 vCPUs (Intel Xeon).", "rev-vdW-DF2 search for a saddle and its ends in our DFT code, with the learned potential PET-MAD choosing the steps (95 atoms): 290 s on 16 vCPUs (AMD EPYC).", "rev-vdW-DF2 relaxation of a slab in our DFT code (90 atoms): 25 s on 16 vCPUs (AMD EPYC).", "rev-vdW-DF2 single point on a slab in our DFT code, with a search for lower electronic states, 3 runs (90 to 95 atoms): 28 to 354 s each on 16 vCPUs (AMD EPYC).", "r²SCAN+rVV10 single point on a slab in our DFT code, with a search for lower electronic states, 2 runs (90 to 95 atoms): 134 to 234 s each on 16 vCPUs (AMD EPYC, Intel Xeon).", "optB88-vdW single point on a slab in our DFT code, with a search for lower electronic states, 2 runs (90 to 95 atoms): 46 to 69 s each on 16 vCPUs (AMD EPYC, Intel Xeon).", "RPBE single point on a slab in our DFT code, with a search for lower electronic states, 2 runs (90 to 95 atoms): 41 to 50 s each on 16 vCPUs (AMD EPYC, Intel Xeon).", "searches for saddles and their ends with a learned potential, and not DFT (95 atoms): 16 s on one shared H100.", "rev-vdW-DF2 force constants of an adsorbate by finite differences in our DFT code (95 atoms): 677 s on 16 vCPUs (AMD EPYC)."]}